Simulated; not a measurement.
{"formula": "Sc5MgCu4", "space_group": "P4/mmm", "property": "electric field gradients and quadrupole couplings", "method": {"name": "r²SCAN", "program": "dft", "known_error": "In our tests on 74 crystals, 83 quadrupole couplings of various elements lay typically 10% from the measured ones, and within 25% four times in five, though small ones can be far off."}, "notes": ["The gradients are for atoms at rest. Vzz is the tensor's principal value of largest size. A coupling is the size of eQVzz/h, for the isotope's tabulated quadrupole moment Q (Stone, IAEA, INDC(NDS)-0833, 2021). A site's number counts its element's sites in the structure's order."], "caution": "Some of these results are doubtful; see the notes after them.", "structure": {"cell": {"a": 3.238, "c": 17.45}, "sites": [["Sc", "1a", 0, 0, 0], ["Sc", "2g", 0, 0, 0.1854], ["Sc", "2g", 0, 0, 0.3687], ["Mg", "1d", 0.5, 0.5, 0.5], ["Cu", "2h", 0.5, 0.5, 0.0921], ["Cu", "2h", 0.5, 0.5, 0.2799]], "relaxed_in": "r²SCAN", "starting_structure": "a calculated one from the Alexandria database"}, "values": {"sites": {"Sc1": {"Vzz_1e21_V_per_m2": 0.05, "asymmetry": 0.0, "isotope": "45Sc", "quadrupole_coupling_size_MHz": 0.254, "highest_NQR_line_MHz": 0.054}, "Sc2": {"Vzz_1e21_V_per_m2": -0.28, "asymmetry": 0.0, "isotope": "45Sc", "quadrupole_coupling_size_MHz": 1.5, "highest_NQR_line_MHz": 0.321}, "Sc3": {"Vzz_1e21_V_per_m2": 0.08, "asymmetry": 0.0, "isotope": "45Sc", "quadrupole_coupling_size_MHz": 0.409, "highest_NQR_line_MHz": 0.088}, "Mg": {"Vzz_1e21_V_per_m2": -0.58, "asymmetry": 0.0, "isotope": "25Mg", "quadrupole_coupling_size_MHz": 2.81, "highest_NQR_line_MHz": 0.842}, "Cu1": {"Vzz_1e21_V_per_m2": 0.06, "asymmetry": 0.0, "Vzz_axis": "along c", "isotope": "63Cu", "quadrupole_coupling_size_MHz": 0.32, "highest_NQR_line_MHz": 0.16}, "Cu2": {"Vzz_1e21_V_per_m2": 0.27, "asymmetry": 0.0, "Vzz_axis": "along c", "isotope": "63Cu", "quadrupole_coupling_size_MHz": 1.41, "highest_NQR_line_MHz": 0.707}}}, "ground_state": {"method": "r²SCAN", "program": "dft", "energy_above_hull_meV_per_atom": 4, "magnetic_order": "none"}, "notes_on_the_results": {"notes": ["At Cu1, a coarser mesh of k-points changes the gradient by 12%.", "At Cu2, a coarser mesh of k-points changes the gradient by 5%.", "By Löwdin's projections, Cu1's d orbitals hold 9.68 electrons, and dxy + dx²−y² − (dxz + dyz)/2 − dz² is 0.00, with z along the axis of Vzz; Cu2's d orbitals hold 9.68 electrons, and dxy + dx²−y² − (dxz + dyz)/2 − dz² is 0.00, with z along the axis of Vzz. These counts move charge from anions to cations, so they compare only between sites with like neighbours, and to about 0.03 electron. A positive imbalance makes Vzz more positive, but uneven p orbitals, which aren't counted, often outweigh it.", "At Sc1, Sc2, Sc3 and Mg, a coarser mesh of k-points may change the gradient by up to a quarter, or by 0.04 × 10²¹ V/m² where it is small."]}, "run_times": {"this_property": ["r²SCAN single point with electric field gradients (10 atoms, 2,166 k-points): 18 s on 16 vCPUs (AMD EPYC).", "r²SCAN single point with electric field gradients (10 atoms, 1,024 k-points): 31 s on 4 vCPUs (AMD EPYC).", "r²SCAN single point (10 atoms, 484 k-points): 26 s on 4 vCPUs (AMD EPYC).", "Together these used 8.6 vCPU-minutes."]}}